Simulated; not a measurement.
{"formula": "Rh5PtZn6", "space_group": "Cmmm", "property": "plasma frequency and Fermi velocity", "method": {"name": "r²SCAN", "program": "The DFT code and BoltzTraP2 26.3.1", "known_error": "In our tests on 28 metals, its plasma frequencies missed the measured ones by 13% in the median and were mostly too high, most of all in the magnets Fe and FeSn, at 1.7 and 2.6 times the measured."}, "notes": ["BoltzTraP2 interpolated the bands from 4048 irreducible k-points. The sums over the Fermi surface are at 300 K, without spin–orbit coupling. The plasma frequency is Drude's, unscreened. All electrons are taken to have one mean free path λ, which isn't calculated. Correlations that make electrons heavier are left out."], "structure": {"cell": {"a": 4.232, "b": 12.696, "c": 5.991}, "sites": [["Rh", "2a", 0, 0, 0], ["Rh", "4i", 0, 0.3333, 0], ["Rh", "4j", 0, 0.334, 0.5], ["Pt", "2d", 0, 0, 0.5], ["Zn", "4l", 0, 0.5, 0.2454], ["Zn", "8n", 0, 0.1682, 0.2483]], "relaxed_in": "r²SCAN", "starting_structure": "a calculated one from the Alexandria database"}, "values": {"plasma_frequency_eV": 6.29, "rms_fermi_velocity_1e5_m_per_s": 7.15, "resistivity_times_mean_free_path_1e-16_ohm_m2": 9.26, "lowest_plasma_frequency_eV": 6.07, "highest_plasma_frequency_eV": 6.62, "resistivity_times_mean_free_path_along_best_axis_1e-16_ohm_m2": 8.5, "resistivity_times_mean_free_path_along_worst_axis_1e-16_ohm_m2": 9.82}, "ground_state": {"method": "r²SCAN", "program": "dft", "energy_above_hull_meV_per_atom": 2, "magnetic_order": "none"}, "notes_on_the_results": {"notes": ["The plasma frequency is 6.62 eV along a, 6.16 along b and 6.07 along c, with a root mean square of 6.29. On their own k-mesh, these sums have 0.40 states per eV and atom at the Fermi level.", "The resistivity times λ is 8.50 × 10⁻¹⁶ Ω m² along a, 9.57 along b and 9.82 along c, with a harmonic mean of 9.26."]}, "run_times": {"this_property": ["r²SCAN single point with band energies, 13 runs (12 atoms, 270 k-points): from 10 s (bands at 99 k-points) to 30 s (bands at 1,012 k-points) on 16 vCPUs (AMD EPYC), summing to 4.6 min.", "BoltzTraP2, band interpolation and Boltzmann transport, 4 runs (12 atoms, 8 bands): from 12 s (99 irreducible k-points) to 21 s (1,530 irreducible k-points) on 4 vCPUs (AMD EPYC), summing to 61 s.", "BoltzTraP2, band interpolation and Boltzmann transport (12 atoms, 8 bands, 4,048 irreducible k-points): 49 s on 32 vCPUs (Intel Xeon).", "Together these used 1.7 vCPU-hours."]}}